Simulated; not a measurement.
{"formula": "Ca3MoO6", "space_group": "R-3", "property": "vacancy", "of": {"defect": "O vacancy", "site": ["O", "18f", 0.027, 0.1851, 0.4037], "charge": 0}, "method": {"name": "r²SCAN supercell, relaxed in a fixed cell", "program": "dft", "known_error": "In 25 pure metals the vacancy's energy was 0.3 eV from the measured one on average and up to 1.1 eV off, and O's in twelve oxides 0.8 eV and up to 1.9; no alloy or metallic compound was checked, and of magnetic compounds only two oxides, whose O vacancies were 0.3 and 0.9 eV too high."}, "notes": ["It is in a supercell of 80 atoms that repeats every 10.9 Å.", "In the compound the chemical potential of O is at most its element's, and wherever it is lower, the vacancy costs less by as much.", "Only the neutral defect was calculated, though in a crystal with a gap a charged one may cost less.", "An element's sites are numbered in the order in which the structure lists them.", "The remaining notes are on the crystal's structure and ground state.", "The gap in r²SCAN is typically 20 to 30% too narrow, by our tests."], "structure": {"cell": {"a": 9.346, "c": 10.939}, "sites": [["Ca", "18f", 0.0422, 0.2699, 0.2047], ["Mo", "3a", 0, 0, 0], ["Mo", "3b", 0, 0, 0.5], ["O", "18f", 0.0264, 0.1776, 0.8962], ["O", "18f", 0.027, 0.1851, 0.4037]], "relaxed_in": "r²SCAN", "starting_structure": "a calculated one from the Alexandria database"}, "values": {"formation_energy_with_its_atom_put_in_its_element_eV": 5.18, "the_same_with_no_atom_moved_eV": 6.02, "element_as": "O₂ molecules", "change_of_net_moment_muB": 2.0}, "ground_state": {"method": "r²SCAN", "program": "dft", "energy_above_hull_meV_per_atom": 0, "magnetic_order": "none"}, "notes_on_the_results": {"notes": ["Of the sites that DFT relaxed, the cheapest is O2.", "Relaxing moves the nearest atoms: 1 Mo by 0.38 Å outwards; 1 Ca by 0.36 Å outwards.", "The crystal's gap in r²SCAN is 2.99 eV, and the vacancy leaves 2.0 electrons in levels about 0.1 eV under the conduction band. Further filled levels lie up to about 0.1 eV above the valence band. In so small a cell, the vacancy's energy can lie 0.5 eV from a lone one's.", "A learned potential (PET-OMat) gave DFT its first guesses, and found no other low minimum by pushing the atoms around this vacancy. From the undistorted crystal, DFT reached the same energy. Also relaxed: O1 from its first guess, 0.37 eV higher (its largest move is Mo's 0.36 Å and its highest filled level lies about 2.8 eV above the valence band); O1 from the undistorted crystal, 0.42 eV higher (its largest move is O's 0.17 Å and its highest filled level lies about 2.6 eV above the valence band)."]}, "run_times": {"this_property": ["The learned potential PET-OMat, relaxations of a supercell with a vacancy (79 atoms, 2 defect positions): 46 s on 16 vCPUs (Intel Xeon).", "r²SCAN relaxation in a fixed cell, 9 runs (4 k-points): from 27 s (80 atoms, 6 steps) to 2.5 min (79 atoms, spin-polarised, 17 steps) on 16 vCPUs (AMD EPYC), summing to 12 min.", "r²SCAN single point, 17 runs (79 atoms, spin-polarised): from 30 s (4 k-points) to 3.5 min (3×3×3 k-mesh) on 16 vCPUs (AMD EPYC), summing to 15 min.", "r²SCAN single point, 2 runs (20 atoms): 8 s (16 k-points) and 13 s (108 k-points) on 4 vCPUs (AMD EPYC).", "Together these used 7.2 vCPU-hours.", "Its runs, timed or not, include those on the perfect crystal, but not any shared ones behind its element's energy."]}}